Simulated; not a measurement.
{"formula": "CuPdScO4", "space_group": "Imma", "property": "relaxed structure and formation energy", "method": {"name": "r²SCAN", "program": "dft", "known_error": "On oxides and halides in our tests, it missed measured formation enthalpies by 0.07 eV per atom and volumes by 1% on average. Its competing phases and elements may have used any of our builds. Put on one zero, their energies agreed within 0.13 meV per atom in nine of ten, but about one magnetic run in fifty ended in another state."}, "notes": ["A learned potential took the relaxation's first steps, and DFT finished it. No distortion of lower symmetry was looked for, except any that an order of spins or orbitals brings, so the crystal may be unstable against one.", "The hull is built from a list of measured and predicted phases of these elements, in the same method. Most of those were relaxed by a learned potential and then loosely by DFT, which in a few left the potential's cell as it was.", "In our tests the cohesive energies of 22 transition metals missed by 0.4 eV per atom on average, and a compound carries its elements' errors in proportion.", "A label such as O1 counts that element's sites, in the structure's order.", "Our list of phases has no other structure of this formula, so none was compared.", "r²SCAN binds monovalent Cu in oxides too weakly against divalent Cu and the metal, by about 0.1 eV for each Cu atom in our test against measurement. So it makes Cu₂O unstable against CuO and Cu, though the real one is stable.", "r²SCAN puts Cu's and Ag's filled d levels too high, so such a compound's gap is typically 0.8 to 1.5 eV too narrow, and can close."], "caution": "Some of these results are doubtful; see the notes after them.", "structure": {"cell": {"a": 6.102, "b": 6.202, "c": 8.495}, "sites": [["Cu", "4e", 0, 0.25, 0.6237], ["Pd", "4c", 0.25, 0.25, 0.25], ["Sc", "4a", 0, 0, 0], ["O", "8h", 0, 0.0233, 0.2503], ["O", "8i", 0.229, 0.25, 0.0083]], "relaxed_in": "r²SCAN", "before_relaxation": {"source": "a calculated one from the Alexandria database", "space_group": "Imma", "cell": {"a": 6.188, "b": 6.256, "c": 8.58}, "sites": [["Cu", "4e", 0, 0.25, 0.6217], ["Pd", "4c", 0.25, 0.25, 0.25], ["Sc", "4a", 0, 0, 0], ["O", "8h", 0, 0.021, 0.2501], ["O", "8i", 0.2279, 0.25, 0.0066]]}}, "values": {"formation_energy_eV_per_atom": -1.687, "energy_above_hull_meV_per_atom": 123, "cohesive_energy_eV_per_atom": 5.03, "band_gap_eV": 0.25, "gap_is_direct": false, "least_direct_gap_eV": 0.35, "density_g_per_cm3": 5.76, "volume_Å3_per_atom": 11.48, "magnetic_order": "none", "dimensions_of_bonding": 3, "is_polar": false, "nearest_neighbours_Å": {"Cu–O": 2.0, "Pd–O": 2.06, "Sc–O": 2.09}, "neighbours": {"Cu": "4 O at 2.00 Å [CuO₄ tetrahedron, angles 107 to 115°]", "Pd": "6 O (2 at 2.06 and 4 at 2.07 Å) [PdO₆ octahedron, angles 85 to 95°]", "Sc": "6 O (4 at 2.09 and 2 at 2.13 Å) [ScO₆ octahedron, angles 84 to 96°]", "O1": "1 Cu at 2.00 Å, 2 Pd at 2.07 Å and 1 Sc at 2.13 Å", "O2": "1 Cu at 2.00 Å, 1 Pd at 2.06 Å and 2 Sc at 2.09 Å"}, "shortest_distances_of_other_pairs_Å": {"Pd–Sc": 3.04, "Pd–Pd": 3.05, "Sc–Sc": 3.1, "Cu–Pd": 3.52, "Cu–Sc": 3.55, "Cu–Cu": 3.73}, "lowest_mixture_of_other_formulas": [{"formula": "Pd2Sc2O7", "space_group": "Fd-3m", "share_of_atoms": 0.393, "formation_energy_eV_per_atom": -2.055, "structure_is_from": "Alexandria"}, {"formula": "CuPdO2", "space_group": "Pmna", "share_of_atoms": 0.286, "formation_energy_eV_per_atom": -0.711, "structure_is_from": "the Materials Project"}, {"formula": "Sc2O3", "space_group": "Ia-3", "share_of_atoms": 0.179, "formation_energy_eV_per_atom": -3.857, "structure_is_from": "the Materials Project"}, {"formula": "CuO", "space_group": "C2/c", "share_of_atoms": 0.143, "formation_energy_eV_per_atom": -0.771, "structure_is_from": "the Materials Project"}], "energy_above_that_mixture_meV_per_atom": 123}, "notes_on_the_results": {"notes": ["With a gap as narrow as this crystal's, r²SCAN can put the wrong valley lowest, as it does in Ge.", "Through its 4 O, Cu shares corners with 6 Pd and 6 Sc. Through its 6 O, Pd shares edges with 2 Pd and 4 Sc, and corners with 6 Cu. Through its 6 O, Sc shares edges with 4 Pd and 2 Sc, and corners with 6 Cu.", "The formation energy is relative to fcc Cu, fcc Pd (ferromagnetic in r²SCAN, unlike the real metal; the moments lower that metal by about 10 meV per Pd atom), hcp Sc (ferromagnetic in r²SCAN, unlike the real metal; the moments lower that metal by about 40 meV per Sc atom) and O₂ molecules.", "No lower state came from starting with parallel or opposed spins.", "The band gap is indirect, from Γ to a point near k = (0.41, 0.46, 0). The least direct gap lies at a point near k = (0.38, 0.43, 0). Here k is in the reciprocal axes of the conventional cell."]}, "run_times": {"relaxation_and_ground_state": ["The learned potential PET-MAD, first guess at the structure, which DFT may not use (14 atoms): 13 s on 4 vCPUs (AMD EPYC).", "r²SCAN single point, 10 runs: from 8 s (14 atoms, 4×4×4 k-mesh, light settings) to 39 s (28 atoms, 36 k-points, spin-polarised, light settings) on 4 vCPUs (Intel Xeon), summing to 3.2 min.", "r²SCAN single point, 4 runs (28 atoms, 32 k-points, spin-polarised, light settings): 19 to 25 s each on 16 vCPUs (Intel Xeon), summing to 84 s.", "r²SCAN relaxation (14 atoms, 5×5×5 k-mesh, 7 steps): 10 s on 16 vCPUs (Intel Xeon).", "r²SCAN single point with band energies (14 atoms, 5×5×5 k-mesh, bands at 153 k-points): 23 s on 16 vCPUs (Intel Xeon).", "r²SCAN single point with band energies, 2 runs (14 atoms, 5×5×5 k-mesh, bands at 15 k-points): 13 to 15 s each on 4 vCPUs (Intel Xeon).", "Together these used 47 vCPU-minutes."]}}